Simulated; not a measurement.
{"formula": "Na2CeCoF8", "space_group": "P2/m", "property": "magnetic ordering temperature, exchange couplings and magnons", "method": {"name": "r²SCAN+U (U = 1 eV on Ce and 2.3 eV on Co) fit to collinear orders' energies, with a classical Monte Carlo", "program": "The DFT code and UppASD 6.0.2", "known_error": "On oxides and fluorides with a U it was mostly too low, and came within a quarter of the measured ordering temperature for 7 of 9 in our first test but only 1 of 11 in a second, where it gave 0.1 to 2 times the measured one, and it was far too high for a ferromagnetic iodide."}, "notes": ["The couplings are from the energies of collinear orders, with the relaxed crystal held. 14 runs were made, in cells of up to 24 atoms. The k-meshes have 60 to 72 points.", "The magnons are from linear spin-wave theory without anisotropy.", "The Curie–Weiss temperature is much rougher than an ordering temperature, and can have the wrong sign where couplings compete.", "A coupling's neighbours are the number of such pairs that an atom of its first site has, on average.", "With the same couplings, quantum spins S would have mean-field and Curie–Weiss temperatures (S + 1)/S times as large as these classical ones.", "With a U the couplings and magnons may still be too strong. Classical spins order too low, which can hide that in the temperature.", "The remaining notes are on the crystal's structure and ground state.", "In our tests on five chlorides and bromides, the gap in r²SCAN with a U was up to 1.5 eV too narrow. We have tested no fluoride, whose gap may be several eV too narrow.", "r²SCAN+U can choose the wrong magnetic order, or give one to a crystal that really has none."], "caution": "Some of these results are doubtful; see the notes after them.", "structure": {"cell": {"a": 3.86, "b": 7.381, "c": 5.412, "beta": 93}, "sites": [["Na", "2i", 0, 0.2784, 0], ["Ce", "1g", 0.5, 0, 0.5], ["Co", "1h", 0.5, 0.5, 0.5], ["F", "2m", 0.0049, 0, 0.261], ["F", "2n", 0.0723, 0.5, 0.2788], ["F", "4o", 0.4682, 0.2453, 0.7322]], "relaxed_in": "r²SCAN+U (U = 1 eV on Ce and 2.3 eV on Co)", "starting_structure": "a calculated one from the Alexandria database"}, "values": {"neel_temperature_K": 4.7, "mean_field_temperature_K": 23, "curie_weiss_temperature_K": -22, "model_keeps_the_order": true, "magnon_bandwidth_meV": 4.0, "fastest_magnon_speed_km_per_s": 2.2, "slowest_magnon_speed_km_per_s": 0.2, "mean_spins_with_what_they_induce_μB": {"Co": 3.0}, "chief_couplings": [{"pair": "Co–Co", "distance_Å": 3.86, "neighbours": 2, "spins": "opposed", "J_meV": -2.85}, {"pair": "Co–Co", "distance_Å": 5.41, "neighbours": 2, "spins": "opposed", "J_meV": -0.01}, {"pair": "Co–Co", "distance_Å": 7.38, "neighbours": 2, "spins": "parallel", "J_meV": 0.07}]}, "ground_state": {"method": "r²SCAN+U", "program": "dft", "energy_above_hull_meV_per_atom": 80, "magnetic_order": "antiferromagnetic"}, "notes_on_the_results": {"notes": ["They are fitted to E = −Σ J e·e over pairs of unit vectors, so a positive J favours parallel spins. There are 4 couplings, out to 7.4 Å, which take in those of longer bonds. Of the couplings, 1 is too small to tell from none, and taken as none. The fit has no separate term for one bond within that reach, at 6.81 Å, so its coupling is either missing or taken in by others. The fit misses the energies by 0.00 meV per spin, where those energies span 5.9 meV per spin.", "All of one atom's couplings add up to: Co +5.87 meV. In such a sum each counts as positive where it favours this order. In the model, parallel spins lie 5.7 meV per spin above this order, with the structure held.", "In the model this order is stable against every small turn, so no spiral, canting or other order lies lower.", "In one direction its order has next to no stiffness, since its layers or chains are hardly coupled or since couplings cancel, and a lone layer or chain of such spins never quite orders. So the Monte Carlo's figure is only an estimate: the temperature at which the order spreads across the finite sample that was simulated, or across one of its layers. Whether and where the real crystal orders would depend on its anisotropy and on quantum fluctuations, which are left out."]}, "run_times": {"this_property": ["r²SCAN+U single point, 14 runs (24 atoms, spin-polarised): from 40 s to 56 s (both of those: 60 k-points) on 16 vCPUs (Intel Xeon), summing to 11 min.", "UppASD, classical Heisenberg Monte Carlo temperature scan with the model's ground state and spin waves (2 spins and 6 couplings per cell, supercells of some thousands of spins): 20 s on 16 vCPUs (AMD EPYC).", "Together these used 2.9 vCPU-hours."]}}